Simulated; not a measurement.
{"formula": "Mg4CuIn", "space_group": "C2/c", "property": "orbital make-up of the electronic states", "method": {"name": "r²SCAN, with Löwdin's projections of the states", "program": "our DFT code", "known_error": "In our tests on 61 crystals, our DFT code and VASP agreed within 0.05 eV on a centre and 1 point on a share nine times in ten, but another choice of orbitals often changes a share by 10 to 60% of itself, and typically moves a centre by 0.1 eV, or by 0.3 for an early metal's d and 0.7 for a metal's p."}, "notes": ["Our DFT code projects the states on free atoms' orbitals, made orthogonal by Löwdin's method, and our own script averages over energy, so counts and shares are approximate.", "A shell's centre is the mean energy of the middle 80% of its filled states, over all its element's atoms, and its marks are the means around their 10% and 90% points. Its count includes its share of the bonds, so a formally empty shell has one too.", "Energies are from the Fermi level, and states are counted down to −12 eV, or −17 for In 5s and In 5p. A shell may have gaps between its marks, so its centre is a mean and needn't be a level. Weight in a distant band can pull a mark far out, and the centre too.", "Densities of states are of both spins, and are converged to about 5%, except beside narrow peaks and in dips. Those at the Fermi level are averaged over about 0.1 eV, so beside a steep edge they take in its tail.", "These states are calculated without spin–orbit coupling, which would split In 5p."], "caution": "Some of these results are doubtful; see the notes after them.", "values": {"filled_shells": {"Cu 3d": {"electrons_per_atom": 9.8, "centre_eV": -3.46, "lower_mark_eV": -4.0, "upper_mark_eV": -2.7}, "In 5s": {"electrons_per_atom": 1.7, "centre_eV": -5.72, "lower_mark_eV": -7.8, "upper_mark_eV": -2.0}, "In 5p": {"electrons_per_atom": 3.7, "centre_eV": -2.46, "lower_mark_eV": -5.0, "upper_mark_eV": -0.6}}, "states_at_the_fermi_level_per_eV_per_atom": 0.33, "mean_states_per_eV_per_atom_in_ranges_from_the_fermi_level": {"−1.5 to 0 eV": 0.34, "−0.3 to 0 eV": 0.33, "0 to 0.3 eV": 0.36, "0 to 1.5 eV": 0.35}, "shares_at_the_fermi_level_percent": {"In 5p": 27, "In 5s": 4, "Cu 3d": 3, "the rest": 66}, "states_at_the_fermi_level_per_eV_per_atom_of_its_element": {"Cu 3d": 0.057, "In 5s": 0.08, "In 5p": 0.52}}, "structure": {"cell": {"a": 8.06, "b": 12.456, "c": 5.257, "beta": 109.62}, "sites": [["Mg", "8f", 0.1103, 0.1737, 0.0603], ["Mg", "8f", 0.2137, 0.4174, 0.3535], ["Cu", "4e", 0, 0.002, 0.25], ["In", "4e", 0, 0.6251, 0.25]], "relaxed_in": "r²SCAN", "starting_structure": "a calculated one from the Alexandria database"}, "ground_state": {"method": "r²SCAN", "program": "our DFT code", "energy_above_hull_meV_per_atom": 26, "magnetic_order": "none"}, "notes_on_the_results": {"notes": ["Within 1.5 eV of the Fermi level the density of states, per eV and atom and averaged over about 0.1 eV, is highest (0.39) at −0.50 eV. Within 1.5 eV of the Fermi level it is lowest (0.30) at +0.70 eV.", "The rest of the states lies in shells that aren't named, such as most elements' outer s, or in no orbital, as between the atoms. At the Fermi level it is so large that the named shells are a poor description. Most metals' empty p shells aren't projected on, so their neighbours' counts and shares take in part of that weight."]}, "run_times": {"this_property": ["Our DFT code, r²SCAN single point with density of states (12 atoms, 252 k-points, 1,300-point k-mesh for the density of states): 44 s on 16 vCPUs (AMD EPYC)."]}}